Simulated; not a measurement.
{"formula": "Pd2Au5Ga", "space_group": "Pbam", "property": "plasma frequency and Fermi velocity", "method": {"name": "r²SCAN", "program": "The DFT code and BoltzTraP2 26.3.1", "known_error": "In our tests on 28 metals, its plasma frequencies missed the measured ones by 13% in the median and were mostly too high, most of all in the magnets Fe and FeSn, at 1.7 and 2.6 times the measured."}, "notes": ["BoltzTraP2 interpolated the bands from 6335 irreducible k-points. The sums over the Fermi surface are at 300 K, without spin–orbit coupling. The plasma frequency is Drude's, unscreened. All electrons are taken to have one mean free path λ, which isn't calculated. Correlations that make electrons heavier are left out."], "structure": {"cell": {"a": 5.698, "b": 11.316, "c": 4.119}, "sites": [["Pd", "4g", 0.187, 0.3982, 0], ["Au", "2b", 0, 0, 0.5], ["Au", "4g", 0.1881, 0.1385, 0], ["Au", "4h", 0.0504, 0.7411, 0.5], ["Ga", "2d", 0, 0.5, 0.5]], "relaxed_in": "r²SCAN", "starting_structure": "a calculated one from the Alexandria database"}, "values": {"plasma_frequency_eV": 5.07, "rms_fermi_velocity_1e5_m_per_s": 7.96, "resistivity_times_mean_free_path_1e-16_ohm_m2": 16.6, "lowest_plasma_frequency_eV": 4.52, "highest_plasma_frequency_eV": 5.79, "resistivity_times_mean_free_path_along_best_axis_1e-16_ohm_m2": 13.1, "resistivity_times_mean_free_path_along_worst_axis_1e-16_ohm_m2": 20.2}, "ground_state": {"method": "r²SCAN", "program": "dft", "energy_above_hull_meV_per_atom": 36, "magnetic_order": "none"}, "notes_on_the_results": {"notes": ["The plasma frequency is 5.79 eV along c, 4.80 along b and 4.52 along a, with a root mean square of 5.07. On their own k-mesh, these sums have 0.26 states per eV and atom at the Fermi level.", "The resistivity times λ is 13.1 × 10⁻¹⁶ Ω m² along c, 18.3 along b and 20.2 along a, with a harmonic mean of 16.6."]}, "run_times": {"this_property": ["r²SCAN single point with band energies, 24 runs (16 atoms, 180 k-points): from 17 s (bands at 64 k-points) to 2.0 min (bands at 594 k-points) on 16 vCPUs (Intel Xeon), summing to 26 min.", "BoltzTraP2, band interpolation and Boltzmann transport, 5 runs (16 atoms): from 7 s (8 bands, 360 irreducible k-points) to 38 s (8 bands, 2,376 irreducible k-points) on 4 vCPUs (AMD EPYC), summing to 75 s.", "BoltzTraP2, band interpolation and Boltzmann transport (16 atoms, 8 bands, 6,335 irreducible k-points): 3.5 min on 32 vCPUs (AMD EPYC).", "Together these used 9.0 vCPU-hours."]}}